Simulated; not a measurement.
{"formula": "HgTe", "space_group": "F-43m", "property": "vacancy", "of": {"defect": "Te vacancy", "ends_as": "Hg on Te's site beside a vacancy of Hg", "charge": 0}, "method": {"name": "r²SCAN+rVV10 supercell, relaxed in a fixed cell", "program": "dft", "known_error": "In 25 pure metals the vacancy's energy was 0.3 eV from the measured one on average and up to 1.1 eV off; no alloy or metallic compound was checked, and of magnetic compounds only two oxides, whose O vacancies were 0.3 and 0.9 eV too high."}, "notes": ["It is in a supercell of 54 atoms that repeats every 13.8 Å.", "Its cell was run without spin, so no moment was looked for.", "In the compound the chemical potential of Te is at most its element's, and wherever it is lower, the vacancy costs less by as much.", "The values leave out spin–orbit coupling."], "caution": "The crystal's structure or ground state is in some doubt; see the notes after the results.", "values": {"formation_energy_with_its_atom_put_in_its_element_eV": 1.4, "the_same_with_no_atom_moved_eV": 2.88, "element_as": "trigonal Te (space group P3_121)", "change_of_net_moment_muB": null}, "structure": {"cell": {"a": 6.526}, "sites": [["Hg", "4a", 0, 0, 0], ["Te", "4c", 0.25, 0.25, 0.25]], "relaxed_in": "r²SCAN+rVV10", "starting_structure": "a measured one from the Crystallography Open Database"}, "ground_state": {"method": "r²SCAN+rVV10", "program": "dft", "energy_above_hull_meV_per_atom": 0, "magnetic_order": "none"}, "notes_on_the_results": {"notes": ["Relaxing moves the nearest atoms: 4 Hg by between 2.35 Å inwards and 0.56 Å outwards. One Hg atom moves into the empty site and leaves its own, so the defect is an antisite beside a vacancy of Hg. The distances that shorten by 0.4 Å or more, to under 3.6 Å, are 3 Hg–Hg from 4.61 to 3.26 Å.", "A learned potential (PET-OMat) gave DFT its first guess. It also pushed the atoms around this vacancy to look for other minima, and the lowest that it reached in that way led DFT to the form that counts. Such a search can miss a still lower one. Also relaxed: the same site from its first guess, 1.18 eV higher (its largest move is Hg's 0.75 Å).", "The remaining notes are on the crystal's structure and ground state.", "The ground state's bands, in r²SCAN+rVV10, touch or overlap only slightly, and that functional can close a real gap."]}, "run_times": {"this_property": ["The learned potential PET-OMat, relaxations of a supercell with a vacancy (53 atoms, 1 defect position): 24 s on 16 vCPUs (Intel Xeon).", "r²SCAN+rVV10 relaxation in a fixed cell, 4 runs (2×2×2 k-mesh): from 2.7 min (53 atoms, 5 steps) to 9.3 min (53 atoms, 10 steps) on 16 vCPUs (AMD EPYC), summing to 21 min.", "r²SCAN+rVV10 single point, 2 runs (2 atoms): 3 s (6×6×6 k-mesh) and 8 s (15×15×15 k-mesh) on 4 vCPUs (Intel Xeon).", "r²SCAN+rVV10 single point, 3 runs: from 1.8 min (53 atoms, 2×2×2 k-mesh) to 8.5 min (54 atoms, 5×5×5 k-mesh) on 16 vCPUs, summing to 18 min.", "Together these used 10 vCPU-hours.", "Its runs, timed or not, include those on the perfect crystal, but not any shared ones behind its element's energy."]}}